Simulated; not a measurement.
{"formula": "Sr4SbPO", "space_group": "I4mm", "property": "relaxed structure and formation energy", "method": {"name": "r²SCAN+rVV10", "program": "dft", "known_error": "On compounds with a large volume per atom in our tests, it missed measured formation enthalpies by 0.06 eV per atom and volumes by 1.7% on average. Its competing phases and elements may have used any of our builds. Put on one zero, their energies agreed within 0.13 meV per atom in nine of ten, but about one magnetic run in fifty ended in another state."}, "notes": ["A learned potential took the relaxation's first steps, and DFT finished it. No distortion of lower symmetry was looked for, except any that an order of spins or orbitals brings, so the crystal may be unstable against one.", "The values with spin–orbit coupling rest on a further run, with no atom moved. All the others leave it out.", "The hull is built from a list of measured and predicted phases of these elements, in the same method. Most of those were relaxed by a learned potential and then loosely by DFT, which in a few left the potential's cell as it was.", "A label such as Sr1 counts that element's sites, in the structure's order.", "Our list of phases has no other structure of this formula, so none was compared.", "The gap in r²SCAN+rVV10 is typically 20 to 30% too narrow, by our tests.", "With spin–orbit coupling a gap in r²SCAN+rVV10 is usually too narrow, so it needn't be nearer the real one than the gap without."], "values": {"formation_energy_eV_per_atom": -1.825, "energy_above_hull_meV_per_atom": 2, "cohesive_energy_eV_per_atom": 4.25, "band_gap_eV": 1.49, "gap_is_direct": false, "least_direct_gap_eV": 1.5, "density_g_per_cm3": 4.33, "volume_Å3_per_atom": 28.45, "magnetic_order": "none", "formation_energy_with_spin_orbit_eV_per_atom": -1.825, "band_gap_with_spin_orbit_eV": 1.36, "least_direct_gap_with_spin_orbit_eV": 1.38, "dimensions_of_bonding": 3, "is_polar": true, "nearest_neighbours_Å": {"Sr–O": 2.44, "Sr–P": 3.05, "Sr–Sb": 3.31}, "neighbours": {"Sr1": "1 O at 2.46 Å, 1 Sb at 3.31 Å and 4 P at 3.47 Å", "Sr2": "1 P at 3.05 Å and 4 Sb at 3.53 Å", "Sr3": "2 O at 2.44 Å (168° apart), 2 P at 3.23 Å, 4 Sr at 3.43 Å and 2 Sb at 3.45 Å", "Sb": "9 Sr (1 at 3.31, 4 at 3.45 and 4 at 3.53 Å)", "P": "9 Sr (1 at 3.05, 4 at 3.23 and 4 at 3.47 Å)", "O": "5 Sr (4 at 2.44 and 1 at 2.46 Å) [OSr₅ square pyramid]"}, "lowest_mixture_of_other_formulas": [{"formula": "Sr4P2O", "space_group": "I4/mmm", "share_of_atoms": 0.5, "formation_energy_eV_per_atom": -1.809, "structure_is_from": "the Materials Project"}, {"formula": "Sr4Sb2O", "space_group": "I4/mmm", "share_of_atoms": 0.5, "formation_energy_eV_per_atom": -1.845, "structure_is_from": "the Materials Project"}], "energy_above_that_mixture_meV_per_atom": 2}, "structure": {"cell": {"a": 4.847, "c": 16.954}, "sites": [["Sr", "2a", 0, 0, 0], ["Sr", "2a", 0, 0, 0.3536], ["Sr", "4b", 0, 0.5, 0.1599], ["Sb", "2a", 0, 0, 0.8045], ["P", "2a", 0, 0, 0.5336], ["O", "2a", 0, 0, 0.1452]], "relaxed_in": "r²SCAN+rVV10", "before_relaxation": {"source": "a calculated one from the Open Quantum Materials Database", "space_group": "I4mm", "cell": {"a": 4.883, "c": 17.049}, "sites": [["Sr", "2a", 0, 0, 0], ["Sr", "2a", 0, 0, 0.3553], ["Sr", "4b", 0, 0.5, 0.1601], ["Sb", "2a", 0, 0, 0.8051], ["P", "2a", 0, 0, 0.5341], ["O", "2a", 0, 0, 0.1448]]}}, "notes_on_the_results": {"notes": ["Through its 4 P and 1 O, Sr1 shares faces with 4 Sr, edges with 4 Sr, and corners with 16 Sr (Sr–P–Sr 81 to 161°). Through its 1 P, Sr2 shares corners with 8 Sr (Sr–P–Sr 81 to 131°). Through its 2 P and 2 O, Sr3 shares faces with 2 Sr, edges with 4 Sr, and corners with 10 Sr (Sr–P/O–Sr 97 to 168°). That count leaves out Sb.", "The formation energy is relative to fcc Sr (ferromagnetic in r²SCAN+rVV10, unlike the real metal; the moments lower that metal by about 8 meV per Sr atom), rhombohedral Sb, black P (measured enthalpies usually start from red P or else from white P, which lies higher) and O₂ molecules.", "No moments survive from a start with parallel spins.", "The band gap is indirect, from Γ to the zone-boundary point k = (0, 0, 1). The least direct gap lies at the zone-boundary point k = (0, 0, 1). Here k is in the reciprocal axes of the conventional cell."]}, "run_times": {"relaxation_and_ground_state": ["The learned potential PET-MAD, first guess at the structure, which DFT may not use (7 atoms): 17 s on 4 vCPUs (AMD EPYC).", "r²SCAN+rVV10 single point, 3 runs (7 atoms): from 7 s (32 k-points) to 15 s (243 k-points) on 4 vCPUs (AMD EPYC), summing to 35 s.", "r²SCAN+rVV10 relaxation (7 atoms, 75 k-points, 5 steps): 15 s on 4 vCPUs (AMD EPYC).", "r²SCAN+rVV10 single point with band energies, 2 runs (7 atoms, 75 k-points): 7 s (bands at 6 k-points) and 17 s (bands at 39 k-points) on 4 vCPUs (AMD EPYC).", "r²SCAN+rVV10+SOC single point with band energies (7 atoms, 32 k-points, bands at 8 k-points): 14 s on 4 vCPUs (AMD EPYC).", "r²SCAN+rVV10+SOC single point with band energies (7 atoms, 32 k-points, with a search for the band edges over many further k-points): 11 s on 16 vCPUs (AMD EPYC).", "Together these used 9.9 vCPU-minutes."]}}